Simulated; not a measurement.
{"formula": "La2Ni3AuAs4", "space_group": "P-4m2", "property": "plasma frequency and Fermi velocity", "method": {"name": "r²SCAN", "program": "The DFT code and BoltzTraP2 26.3.1", "known_error": "In our tests on 28 metals, its plasma frequencies missed the measured ones by 13% in the median and were mostly too high, most of all in the magnets Fe and FeSn, at 1.7 and 2.6 times the measured."}, "notes": ["BoltzTraP2 interpolated the bands from 1792 irreducible k-points. The sums over the Fermi surface are at 300 K, without spin–orbit coupling. The plasma frequency is Drude's, unscreened. All electrons are taken to have one mean free path λ, which isn't calculated. Correlations that make electrons heavier are left out."], "values": {"plasma_frequency_eV": 3.24, "rms_fermi_velocity_1e5_m_per_s": 4.17, "resistivity_times_mean_free_path_1e-16_ohm_m2": 21.3, "lowest_plasma_frequency_eV": 2.75, "highest_plasma_frequency_eV": 3.46, "resistivity_times_mean_free_path_along_best_axis_1e-16_ohm_m2": 18.5, "resistivity_times_mean_free_path_along_worst_axis_1e-16_ohm_m2": 30.9}, "structure": {"cell": {"a": 4.335, "c": 9.622}, "sites": [["La", "2g", 0, 0.5, 0.2562], ["Ni", "1a", 0, 0, 0], ["Ni", "2g", 0, 0.5, 0.6069], ["Au", "1b", 0.5, 0.5, 0], ["As", "1c", 0.5, 0.5, 0.5], ["As", "1d", 0, 0, 0.5], ["As", "2g", 0, 0.5, 0.855]], "relaxed_in": "r²SCAN", "starting_structure": "a calculated one from the Alexandria database"}, "ground_state": {"method": "r²SCAN", "program": "dft", "energy_above_hull_meV_per_atom": 43, "magnetic_order": "none"}, "notes_on_the_results": {"notes": ["The plasma frequency is 3.46 eV in the ab plane and 2.75 along c, with a root mean square of 3.24. On their own k-mesh, these sums have 0.42 states per eV and atom at the Fermi level.", "The resistivity times λ is 18.5 × 10⁻¹⁶ Ω m² in the ab plane and 30.9 along c, with a harmonic mean of 21.3."]}, "run_times": {"this_property": ["r²SCAN single point with band energies (10 atoms, 256 k-points, bands at 50 k-points): 27 s on 4 vCPUs (AMD EPYC).", "r²SCAN single point with band energies, 9 runs (10 atoms, 256 k-points): from 14 s (bands at 126 k-points) to 45 s (bands at 896 k-points) on 16 vCPUs (AMD EPYC), summing to 5.0 min.", "BoltzTraP2, band interpolation and Boltzmann transport, 5 runs (10 atoms, 6 bands): from 5 s (50 irreducible k-points) to 30 s (1,792 irreducible k-points) on 4 vCPUs (AMD EPYC), summing to 56 s.", "Together these used 85 vCPU-minutes."]}}